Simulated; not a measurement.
{"formula": "TbMgNi", "space_group": "Cmcm", "property": "phonon spectrum", "method": {"name": "harmonic phonons by finite displacements in r²SCAN", "program": "Our DFT code for the forces and phonopy 4.13 for the interpolation, with our own scripts for the force constants and sums", "known_error": "In our tests on crystals that r²SCAN makes metals without moments, the entropy at 298 K was typically 2% from the measured one and at worst 13% too low (13 crystals), the highest optical frequency at Γ, without any longitudinal shift, typically 4% and at worst 14% (14), and the zone's boundary wasn't tested."}, "notes": ["The force constants are from frozen waves at 13 distinct wavevectors, on a superlattice that is at least 10 Å across.", "The electrons are smeared by 0.15 eV, which weakens any anomaly that comes from the Fermi surface.", "The sums over the modes are given whether or not the crystal survives to each temperature, and leave out anharmonicity, thermal expansion and the electrons' part.", "The sums also lack the part of the 4f electrons that are held in the core.", "The k-points can move a metal's low modes far: in our tests a denser mesh raised one by half in one metal, and made a large imaginary one real in another.", "An instability that the Fermi surface causes between the calculated wavevectors could be missed, as could a weak one to a uniform strain.", "The Debye temperature is that of a Debye spectrum with the same mean frequency, and can lie far from the usual one, which rests on the sound waves.", "The dispersion's lines are in the reciprocal axes of the conventional cell, and run from Γ up to the wave that doubles the primitive cell. A point with * is interpolated, which is least sure for the lowest branches, and can make a real mode imaginary.", "Wavevectors q are in the reciprocal axes of the conventional cell. After ≡ comes the shortest equivalent one.", "Our tests of these vibrations against measurement had no crystal with a partly filled 4f shell in the core.", "The remaining notes are on the crystal's structure and ground state.", "Tb is calculated as trivalent, with its 4f electrons held in the core, so their moment and levels are left out. Its PAW file is pslibrary's, regenerated with an added f projector that was set by agreement with VASP."], "caution": "The crystal's structure or ground state is in some doubt; see the notes after the results.", "structure": {"cell": {"a": 3.638, "b": 17.719, "c": 3.937}, "sites": [["Tb", "4c", 0, 0.0868, 0.25], ["Mg", "4c", 0, 0.2966, 0.25], ["Ni", "4c", 0, 0.4577, 0.25]], "relaxed_in": "r²SCAN", "starting_structure": "a calculated one from the Materials Project"}, "values": {"has_imaginary_modes": false, "highest_frequency_cm-1": 234, "optical_frequencies_at_gamma_cm-1": [72, 73, 111, 118, 137, 138, 150, 152, 155, 158, 175, 180, 209, 226, 233], "frequencies_at_zone_boundary_cm-1": {"q = (1, 0, 0) ≡ (0, 1, 0)": [33, 40, 49, 57, 58, 97, 127, 138, 141, 143, 147, 154, 158, 178, 180, 208, 225, 234], "q = (1/2, 1/2, 1/2)": [53, 53, 84, 84, 94, 94, 110, 110, 127, 127, 142, 142, 182, 182, 201, 201, 212, 212], "q = (1, 0, 1/2) ≡ (0, 1, 1/2)": [61, 61, 84, 84, 100, 100, 106, 106, 141, 141, 154, 154, 182, 182, 183, 183, 217, 217], "q = (0, 0, 1/2)": [63, 63, 85, 85, 104, 104, 106, 106, 141, 141, 150, 150, 180, 180, 182, 182, 220, 220], "q = (1/2, 1/2, 0)": [70, 73, 85, 90, 96, 105, 117, 123, 138, 142, 152, 158, 160, 178, 197, 197, 214, 217]}, "dispersion_cm-1": {"(ζ, 0, 0)": {"ζ = 0": [0, 0, 0, 72, 73, 111, 118, 137, 138, 150, 152, 155, 158, 175, 180, 209, 226, 233], "ζ = 1/4*": [48, 56, 71, 87, 90, 92, 116, 135, 136, 152, 153, 157, 167, 171, 181, 209, 224, 228], "ζ = 1/2": [70, 74, 85, 90, 95, 105, 117, 123, 139, 141, 154, 155, 162, 178, 197, 197, 214, 216], "ζ = 3/4*": [38, 60, 62, 82, 94, 101, 118, 136, 139, 147, 154, 154, 167, 172, 181, 208, 223, 228], "ζ = 1": [33, 40, 49, 57, 58, 97, 127, 138, 141, 143, 147, 154, 158, 178, 180, 208, 225, 234]}, "(0, ζ, 0)": {"ζ = 0": [0, 0, 0, 72, 73, 111, 118, 137, 138, 150, 152, 155, 158, 175, 180, 209, 226, 233], "ζ = 1/4*": [10, 13, 17, 70, 72, 108, 119, 138, 138, 149, 149, 155, 158, 176, 180, 209, 226, 233], "ζ = 1/2": [20, 25, 33, 66, 67, 104, 122, 139, 140, 144, 149, 155, 158, 177, 180, 209, 225, 233], "ζ = 3/4*": [29, 35, 44, 60, 62, 99, 125, 140, 140, 142, 148, 154, 158, 177, 180, 208, 225, 234], "ζ = 1": [33, 40, 49, 57, 58, 97, 127, 138, 141, 143, 147, 154, 158, 178, 180, 208, 225, 234]}, "(0, 0, ζ)": {"ζ = 0": [0, 0, 0, 72, 73, 111, 118, 137, 138, 150, 152, 155, 158, 175, 180, 209, 226, 233], "ζ = 1/8*": [27, 27, 37, 75, 76, 102, 116, 134, 141, 149, 152, 155, 158, 174, 183, 207, 222, 232], "ζ = 1/4*": [49, 51, 65, 83, 84, 89, 111, 124, 147, 147, 149, 153, 167, 171, 186, 202, 216, 230], "ζ = 3/8*": [61, 64, 71, 89, 94, 101, 106, 114, 142, 143, 144, 163, 168, 174, 185, 194, 215, 225], "ζ = 1/2": [63, 63, 85, 85, 104, 104, 106, 106, 141, 141, 150, 150, 180, 180, 182, 182, 220, 220]}}, "density_of_states": {"bin_width_cm-1": 20, "percent_of_modes": [0, 2, 5, 10, 13, 12, 9, 17, 8, 10, 9, 6]}, "mean_frequency_cm-1": 136, "mean_frequency_by_element_cm-1": {"Tb": 94, "Mg": 180, "Ni": 135}, "debye_temperature_of_the_mean_frequency_K": 261, "widest_gap_cm-1": 0, "zero_point_energy_meV_per_atom": 25.3, "vibrational_free_energy_meV_per_atom": {"50 K": 25, "100 K": 20, "200 K": -3, "298 K": -38, "600 K": -186, "1000 K": -444}, "vibrational_entropy_J_per_K_mol_atoms": {"50 K": 4.7, "100 K": 14.3, "200 K": 28.7, "298 K": 38.1, "600 K": 55.2, "1000 K": 67.8}, "isochoric_heat_capacity_J_per_K_mol_atoms": {"50 K": 9.3, "100 K": 18.0, "200 K": 22.8, "298 K": 23.9, "600 K": 24.7, "1000 K": 24.9}, "isochoric_specific_heat_at_298_K_J_per_g_K": 0.297, "mean_on_site_force_constant_N_per_m": {"Tb": 94, "Mg": 49, "Ni": 68}, "rms_displacement_along_one_axis_at_298_K_Å": {"Tb": 0.093, "Mg": 0.122, "Ni": 0.106}, "rms_displacement_along_one_axis_at_0_K_Å": {"Tb": 0.036, "Mg": 0.065, "Ni": 0.049}, "rms_displacement_by_axis_at_298_K_Å": {"Tb": {"a": 0.09, "b": 0.097, "c": 0.094}, "Mg": {"a": 0.132, "b": 0.105, "c": 0.127}, "Ni": {"a": 0.106, "b": 0.113, "c": 0.098}}}, "ground_state": {"method": "r²SCAN", "program": "our DFT code", "energy_above_hull_meV_per_atom": 0, "magnetic_order_without_4f_moments": "none"}, "notes_on_the_results": {"notes": ["The zone's boundary is listed only where a wave doubles the cell. The softest mode there has 71% of its kinetic energy on Tb and 27% on Ni, and moves the atoms mostly along a.", "The spectrum has no gap wider than 6 cm⁻¹.", "The remaining notes are on the crystal's structure and ground state.", "Learned potentials relaxed some other structures of this formula and put them higher, and DFT didn't calculate them, so one may still be lower."]}, "run_times": {"this_property": ["Our DFT code, r²SCAN single point, 58 runs: from 37 s (6 atoms, 1,024 k-points) to 13 min (48 atoms, 128 k-points) on 16 vCPUs, summing to 3.6 h.", "phonopy, phonon spectrum and thermal properties from given force constants (6 atoms): 3 s on 4 vCPUs (Intel Xeon).", "phonopy, phonon density of states from given force constants (6 atoms): 2 s on 4 vCPUs (Intel Xeon).", "phonopy, phonon dispersion from given force constants (6 atoms): 2 s on 4 vCPUs (Intel Xeon).", "Together these used 57 vCPU-hours."]}}